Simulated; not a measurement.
{"property": "core-level binding energies and their shifts (XPS)", "surface": "Mo(110), with half a layer of O in threefold hollows (2×1)", "species": "N2H4 (hydrazine), adsorbed whole. 2 of its N are each bonded to 1 Mo of the surface.", "structure_from": "r²SCAN+rVV10 in our DFT code relaxed it, after a search with a learned potential. It's the lowest structure found in which the adsorbate stays whole, and its reactions, which may lead lower, weren't searched for. In that functional it lies at -1.73 eV from the clean slab and the free adsorbate.", "series": ["Core levels after adsorption of N2H4 on metals with adsorbed O, changing the metal, with its usual cover of O", "Core levels after adsorption of N2H4 on the metals, nitrides and oxides that meet in selective deposition, changing the surface"], "slab": "The slab was cut from the bulk crystal, with 4 atomic layers. The lowest 2 are held at the bulk's places. Here its cell has 64 Mo, 8 O, 2 N and 4 H in all, on 1.12 nm², which makes 0.89 of the added species per nm². The pattern of O is borrowed from W(110).", "definition": "A binding energy is the energy that takes one electron out of that atom's core shell, with the other electrons relaxed and the nuclei held, as in the main line of an X-ray photoelectron spectrum (XPS). It counts from the Fermi level. For a shift from a gas, the clean face's work function is added. A shift is this line less the other, so that a positive one is a higher binding energy. Its initial-state part is the change in the depth of the shell's Kohn–Sham level without a hole, and its final-state part is the rest, which is negative where the hole is better screened. Satellites, multiplets and vibrations are left out.", "method": "Plane-wave PAW DFT in VASP 6.6.1, in r²SCAN, RPBE and PBEsol, all on that one structure, with a cutoff of 450 eV, real-space projectors, Gaussian smearing of 0.15 eV, a Γ-centred 3×3 mesh, and the Coulomb kernel cut off across the vacuum. The PAW files are Mo_sv, O, N_GW and H. Each energy is the difference of two self-consistent total energies, with and without the hole (ΔSCF). The hole is spherical and has no spin, and the rest of the core is frozen. The runs have no spin. The electron goes to the Fermi level. Our own classical correction, for a charge and its mirror image with the calculated dipole, takes out the repulsion of the hole's periodic images. Charges are Bader's, from critic2, and count the hole's own. They're only a rough guide to a shift, since a hole makes its atom's basin swell, and the border between two atoms of one element moves easily. So a species' gain of Bader electrons overstates what the hole draws from the slab, most of all where its atom is bonded to the surface. A bond here is a distance within about 0.4 Å of the sum of two covalent radii.", "scale": "The calculation gives only differences, so each functional is made to match one measured line of each element, which no shift depends on: N 1s at 405.52 eV in NH3 gas (as given by Jana and Herbert, 2023); Mo 3d5/2 at 227.9 eV from the Fermi level in molybdenum (as given by the X-Ray Data Booklet).", "known_errors": "Our lab check was on faces of metals, clean and with atoms or small molecules. r²SCAN missed 19 measured shifts of the substrate's own top atoms by 0.07 eV on average, or 20% of their mean size (RPBE by 0.06 eV and PBEsol by 0.06 eV), and by 0.1 at most, and had the right sign in 15 of the 15 of 0.2 eV or more. It missed 34 binding energies by 0.20 eV on average, or 0.05% (RPBE by 0.26 eV and PBEsol by 0.27 eV), and by 0.7 at most. In a change of those from one species or surface to another it missed by 0.29 eV, or 23% of the changes' mean size. That met our own marks. On the molecules by which we chose the PAW files, r²SCAN's shifts differed on average from those of all-electron PySCF, whose whole core relaxes, by 0.04 eV for N (1%; 8 molecules; 0.02 eV in the final-state part alone) and 0.17 eV for Mo (3%; 4 molecules; 0.04 eV in the final-state part alone). In tests on Al, Cu or Ru, a line moved by 0.02 eV on average and 0.07 at most with the holes twice as far apart, at the same coverage (6 holes, in PBEsol); by 0.01 eV on average and 0.02 at most with a finer k-mesh (6 holes, in PBEsol); by 0.04 eV on average and 0.14 at most with a cutoff of 600 eV and exact projectors (6 holes, in r²SCAN). At the top of a tall species the holes' distance moved one by 0.11 eV. No thicker slab of a metal was tested. No shift of a surface species from a free molecule was checked against measurements, and such a one also has the error of the face's vacuum level. The lines are for this coverage, and include the field of the species in the other cells. In three PBEsol tests outside metals, a quarter of the coverage moved a line by 0.14 to 0.37 eV, or 14 to 27% of the species' change to the vacuum level. A line also depends on its structure: bonds 0.02 Å shorter moved one molecule's Hf 4f by 0.22 eV.", "substrate": {"about": "Its own lines are of a hole in a supercell of 64 atoms of the bulk crystal, at the slab's calculated lattice. The scales' crystals have lattices of their own, so even a pure metal's line can differ a little from the one that sets its scale.", "binding_energy_eV": {"Mo 3d5/2": {"r²SCAN": 227.9, "RPBE": 227.9, "PBEsol": 227.9}}, "clean_face's_work_function_eV": {"r²SCAN": 5.09, "RPBE": 4.9, "PBEsol": 5.16}, "work_function_with_the_species_in_r²SCAN_eV": 3.8}, "lines": [{"line": "N 1s", "atom": "N1", "which_is": "N in N2H4, bonded to 2 H and N, and to Mo of the surface", "atoms_like_it_with_itself": 2, "bond_lengths_ang": {"H": [1.02, 1.02], "N": [1.46], "surface Mo": [2.34]}, "height_over_the_clean_face's_outermost_heavy_atom_ang": 1.1, "binding_energy_eV": {"r²SCAN": 401.23, "RPBE": 401.15, "PBEsol": 401.18}, "shifts": [{"from": "free N2H4's N bonded to 2 H and N", "eV": {"r²SCAN": 0.36, "RPBE": 0.13, "PBEsol": 0.33}, "initial-state_part_in_r²SCAN_eV": 3.7, "final-state_part_in_r²SCAN_eV": -3.34}], "in_r²SCAN": {"bader_charge_without_and_with_the_hole_e": [-0.86, -0.99], "species'_gain_of_bader_electrons_with_the_hole": 0.54, "range_of_the_like_atoms'_initial-state_shifts_from_this_one_eV": [0.0, 0.22], "correction_for_the_hole's_images_already_included_eV": -0.02}}, {"line": "Mo 3d5/2", "atom": "Mo2", "which_is": "surface Mo bonded to O and 10 Mo, and to N of the species", "atoms_like_it_with_itself": 2, "bond_lengths_ang": {"O": [2.14], "Mo": "2.58 to 3.24", "species N": [2.34]}, "height_over_the_clean_face's_outermost_heavy_atom_ang": -1.1, "binding_energy_eV": {"r²SCAN": 228.03, "RPBE": 227.99, "PBEsol": 228.0}, "shifts": [{"from": "the substrate's own line", "eV": {"r²SCAN": 0.13, "RPBE": 0.1, "PBEsol": 0.1}, "initial-state_part_in_r²SCAN_eV": 0.28, "final-state_part_in_r²SCAN_eV": -0.15}], "in_r²SCAN": {"bader_charge_without_and_with_the_hole_e": [0.45, 0.01], "range_of_the_like_atoms'_initial-state_shifts_from_this_one_eV": [0.0, 0.09], "correction_for_the_hole's_images_already_included_eV": 0.0}}], "agreement_of_the_functionals": {"shifts_whose_sign_they_agree_on": 1, "shifts_whose_sign_they_disagree_on": 0, "other_shifts_within_0.1_eV_of_zero_in_one_or_more": 1, "their_mean_span": "0.14 eV, or 55% of the shifts' mean size"}, "clean_face's_top_atoms'_binding_energies_in_r²SCAN_eV": ["Mo bonded to 2 O and 10 Mo, 1.1 Å deep: 228.29", "Mo bonded to O and 10 Mo, 1.2 Å deep: 228.05", "Mo bonded to 14 Mo, 3.4 Å deep: 228.01"], "structure": {"about": "In Å, with z along the outward normal. The atoms with lines are numbered, and the rest of the species and the slab's nearest atoms follow.", "cell_ang": [[10.891, 0.0, 0.0], [-3.63, 10.268, 0.0], [0.0, 0.0, 20.0]], "atoms": ["N1 0.00 0.00 0.00", "Mo2 0.01 0.84 -2.18", "N 0.13 -1.45 -0.03", "H -0.73 0.28 0.66", "H 0.90 0.40 0.29", "H -0.76 -1.87 0.21", "H 0.84 -1.75 0.64", "O 1.58 1.77 -1.06", "Mo 0.96 -1.79 -2.16", "O 2.47 -0.84 -1.03", "O -2.12 -3.43 -1.08", "Mo -2.56 0.75 -2.22", "Mo -1.68 -1.83 -2.29", "Mo -0.84 3.40 -2.26", "Mo -0.72 -0.47 -4.45", "Mo 1.09 2.10 -4.43", "O -3.02 -0.88 -1.08", "Mo 2.91 0.76 -2.23", "Mo -1.64 2.08 -4.47", "Mo 2.01 3.34 -2.23", "Mo 1.98 -0.47 -4.40", "O 3.30 -3.43 -1.06", "Mo -0.73 -4.39 -2.22"]}, "run_times": ["the ground state of a slab in VASP, in PBEsol and then RPBE and then r²SCAN (78 atoms): 1,993 s on 16 vCPUs (AMD EPYC).", "a core hole of a slab in VASP, in PBEsol and then RPBE and then r²SCAN, 2 runs (78 atoms): 2,094 to 3,063 s each on 16 vCPUs (AMD EPYC)."]}